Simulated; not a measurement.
{"formula": "TmYO2(OH)2", "space_group": "Pm", "property": "effective masses", "method": {"name": "r²SCAN without spin–orbit coupling or phonons, as the bare bands' conductivity masses, averaged over each edge's carriers at 300 K", "program": "Our DFT code and BoltzTraP2 26.3.1", "known_error": "We have no test with 4f electrons in the core, and in our tests against HSE06 with spin–orbit coupling, r²SCAN's mean masses were 8% off for the electrons of 12 semiconductors and 13% off for the holes of nine, which were mostly too light."}, "notes": ["A carrier's mass is the harmonic mean over directions.", "The distance to the next band is the least at one k-point, among the states within 0.1 eV of the edge.", "Real 4f levels, which are left out, can lie within the gap, and then take the place of a band edge.", "Coordinates of k are in the reciprocal axes of the conventional cell.", "The remaining notes are on the crystal's structure and ground state.", "Tm is calculated as trivalent, with its 4f electrons held in the core, so their moment and levels are left out. Its PAW file is pslibrary's, regenerated with an added f projector that was set by agreement with VASP.", "Tm's empty 4f level may really lie below the conduction band, and narrow the gap.", "The gap in r²SCAN is usually too narrow, unless a real 4f level lies inside it."], "structure": {"cell": {"a": 4.269, "b": 3.594, "c": 5.903, "beta": 109.06}, "sites": [["Tm", "1a", 0, 0, 0], ["Y", "1b", 0.3354, 0.5, 0.6223], ["O", "1a", 0.4136, 0, 0.3684], ["O", "1a", 0.4367, 0, 0.868], ["O", "1b", 0.9036, 0.5, 0.7645], ["O", "1b", 0.9143, 0.5, 0.2446], ["H", "1a", 0.6428, 0, 0.3779], ["H", "1b", 0.6802, 0.5, 0.2196]], "relaxed_in": "r²SCAN", "starting_structure": "a calculated one from the Open Quantum Materials Database"}, "values": {"electron_mass_mₑ": 0.5, "electron_masses_by_direction_mₑ": {"along b": 0.42, "at 8° from the normal to the bc plane": 0.52, "at 8° from c": 0.58}, "electron_density_of_states_mass_mₑ": 0.49, "effective_density_of_conduction_states_at_300_K_per_cm3": 8.6e+18, "conduction_bottom_at": "Γ", "distance_to_the_next_conduction_band_eV": 0.5, "hole_mass_mₑ": 1.6, "hole_masses_by_direction_mₑ": {"along a": 0.88, "along b": 1.4, "normal to the ab plane": 19}, "hole_density_of_states_mass_mₑ": 2.4, "effective_density_of_valence_states_at_300_K_per_cm3": 9.6e+19, "valence_top_at": "zone-boundary point k = (0, 0, 0.5)", "distance_to_the_next_valence_band_eV": 0.38}, "ground_state": {"method": "r²SCAN", "program": "our DFT code", "energy_above_hull_meV_per_atom": 2, "magnetic_order_without_4f_moments": "none"}, "run_times": {"this_property": ["Our DFT code, r²SCAN single point with band energies, 5 runs (8 atoms, 96 k-points): from 17 s (bands at 256 k-points) to 48 s (bands at 320 k-points) on 4 vCPUs (Intel Xeon), summing to 2.5 min.", "BoltzTraP2, band interpolation and Boltzmann transport (8 atoms, 3 bands, 680 irreducible k-points): 12 s on 4 vCPUs (AMD EPYC).", "Together these used 11 vCPU-minutes."]}}